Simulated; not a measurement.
{"material": "amorphous SiO₂/largely crystalline HfO₂ with an oxide layer of 75% La and 25% Ac", "family": "dipole layers between amorphous silica and largely crystalline hafnia", "design": {"dopant": "Ac", "codopant": "La", "share": 75}, "added_cations_1e14_per_cm2": {"Ac": 1.81, "La": 5.44}, "method": "Learned potentials made this structure. NEP89 quenched the two films, and PET-MAD relaxed them, and then, with every mass set to 25 u, melted the middle of the stack at 5000 K, held it at 3200 K for 4.5 ps, cooled it to 1400 K in 9 ps and then to 100 K, and relaxed it. r²SCAN at 500 eV (PAW, Γ point, dipole correction) then relaxed it for up to 12 steps, towards 0.12 eV/Å. Atoms tagged 0 stayed where the potentials put them, and those tagged 2 moved as one body. The undoped stacks' and crystalline oxides' values were calculated beforehand in the DFT code, with the same PAW files. A threshold shift is the vacuum step of a blank, which is the same stack with a layer of HfO₂, less this stack's.", "check_against_measurements": "This method missed its check: for six elements, differences between mean shifts were 0.32 V off, where 0.25 was allowed and predicting no change gives 0.44. That supports a large change's direction, and not its size. The other quantities are unchecked. No measured shift was compared for Ac.", "limits": "There is no silicon channel, gate metal or fixed charge, and the layer was put at the interface by hand. The potentials have no explicit long-range electrostatics. PET-MAD's energies favour large dipoles more than r²SCAN's do, so it probably exaggerates differences between layers. The slab's free faces can set its gap. The melt's height is fixed by an assumed volume for each oxide, which the added thickness mostly repeats.", "note": "This is one small glass. Its step scatters from glass to glass by 0.6 to 1.2 V, depending on the layer, so only the mean of many is a prediction. A state's shares are as the DFT code divides it among the atoms, and another division would give other shares.", "zero_of_the_shifts": "The blank only adds HfO₂ to HfO₂, which should shift nothing, yet its vacuum step lies 0.26 ± 0.05 V from that of the stack with no layer, for an unknown cause. So the zero of these shifts is unsure by about that much, and those from the blank were mostly more negative than the measured ones.", "threshold_shift_of_all_cells_V": {"mean": -0.598, "standard_error": 0.068, "cells": 128, "mean_from_the_stack_with_no_layer": -0.333}, "r2SCAN": {"vacuum_step_hafnia_less_silica_eV": -1.727, "slab_gap_eV": 4.001, "highest_filled_state_shares": {"O": 0.92, "Si": 0.04, "Hf": 0.0, "La": 0.03, "Ac": 0.0}, "lowest_empty_state_shares": {"O": 0.4, "Si": 0.0, "Hf": 0.6, "La": 0.0, "Ac": 0.0}, "threshold_shift_V": 0.582, "largest_force_left_eV_per_angstrom": 0.115, "dopants": {"Ac": {"effective_coordination_number": 6.8, "oxygen_bond_angstrom": 2.61, "share_of_its_oxygens_on_Si": 0.42, "share_of_its_oxygens_on_Hf": 0.58}, "La": {"effective_coordination_number": 5.22, "oxygen_bond_angstrom": 2.403, "share_of_its_oxygens_on_Si": 0.48, "share_of_its_oxygens_on_Hf": 0.59}}, "Si_O_Si_bridges": 41, "oxygens_on_one_Si": 14, "O_O_bonds": 0}, "structure_from_the_learned_potentials": {"cell_angstrom": [10.5, 10.5, 30.0], "elements": "O O O O O O O O O Si O O Si Si O Si Si Si O O O O O O O Si O O O O O Si O O O O O O O O O O Si Si Si O Si O O O Si O O O Si Si O O Si Si Si O Si O Si Si O O Si O Si Si O Hf O O Hf Hf Hf O O Hf Hf O O O O Hf O O O O Hf Hf Hf Hf Hf O O O O Hf Hf O O O Hf O Hf O O O Hf Hf O O Hf O O Hf O Hf O O O Hf Hf O O O O O O Hf O O O O O O O O O O O O La Ac O Ac O O La La La O O O La O O O O La", "tags": "01101110110101000101001000100111001000011100110111111101000100000100111121112212122111121122111111222112222212221121222222121221111122122212111111111111111111111111", "positions_angstrom": [[2.528, 2.356, 8.027], [2.649, 8.106, 11.18], [8.606, 9.741, 10.979], [9.384, 2.866, 5.754], [1.608, 2.813, 13.212], [10.243, 4.358, 12.462], [5.421, 7.577, 16.178], [5.701, 1.542, 8.413], [5.175, 2.005, 12.908], [4.162, 7.075, 17.03], [9.777, 0.232, 6.024], [9.313, 6.758, 12.346], [1.121, 2.605, 8.801], [0.587, 4.002, 13.794], [4.651, 5.591, 5.485], [5.046, 5.304, 8.639], [5.757, 1.38, 6.8], [9.098, 8.845, 9.784], [10.267, 6.33, 7.84], [7.713, 2.644, 13.32], [6.161, 8.542, 8.142], [0.676, 4.146, 8.645], [7.217, 9.464, 17.074], [8.3, 8.687, 6.473], [2.06, 7.514, 8.625], [2.782, 2.344, 6.409], [0.213, 0.742, 12.754], [6.246, 7.569, 5.699], [6.214, 5.723, 7.607], [8.04, 7.6, 9.515], [0.085, 8.272, 10.259], [10.055, 5.648, 11.494], [2.756, 3.814, 5.721], [6.211, 10.37, 6.325], [6.779, 2.404, 10.814], [10.495, 1.789, 7.96], [9.468, 9.701, 8.479], [2.093, 6.323, 6.316], [4.251, 1.66, 6.187], [2.76, 0.796, 12.288], [1.215, 2.135, 10.442], [6.115, 8.61, 10.896], [6.706, 8.83, 6.645], [8.045, 3.649, 6.341], [1.547, 7.537, 10.207], [4.478, 1.352, 10.532], [3.29, 5.213, 6.303], [4.394, 5.144, 14.05], [7.199, 8.959, 13.583], [5.303, 6.535, 9.689], [4.344, 0.837, 12.056], [5.22, 3.909, 9.479], [7.089, 5.394, 14.566], [1.604, 5.092, 14.372], [1.117, 7.121, 7.354], [6.514, 2.914, 12.33], [1.428, 1.684, 5.76], [7.371, 4.934, 5.513], [9.78, 4.975, 8.606], [1.366, 1.626, 12.041], [6.162, 5.963, 6.002], [6.855, 2.518, 6.364], [9.676, 9.382, 6.908], [8.59, 4.231, 7.781], [10.389, 1.69, 6.328], [6.406, 7.767, 9.545], [3.717, 4.89, 7.834], [0.492, 8.458, 6.663], [6.039, 8.643, 12.5], [9.302, 5.183, 10.129], [5.534, 2.346, 9.767], [5.851, 5.544, 13.506], [3.547, 9.325, 24.515], [7.032, 4.305, 18.841], [1.673, 0.858, 18.79], [3.563, 5.958, 20.842], [1.798, 2.924, 24.085], [1.798, 8.173, 24.083], [3.592, 4.344, 18.62], [7.05, 6.884, 24.452], [10.175, 6.561, 16.476], [3.547, 5.509, 22.984], [5.298, 8.172, 24.084], [0.078, 0.435, 20.876], [2.805, 7.891, 16.53], [6.828, 8.193, 20.088], [0.061, 2.971, 19.964], [0.051, 0.259, 22.984], [8.59, 5.73, 18.79], [3.375, 3.134, 20.286], [0.046, 4.075, 24.508], [5.296, 9.639, 22.695], [1.826, 1.915, 20.433], [5.323, 6.876, 20.274], [7.308, 9.847, 18.998], [0.188, 9.921, 19.003], [7.806, 3.361, 15.244], [7.002, 5.713, 20.853], [0.049, 6.885, 24.451], [3.549, 1.635, 24.457], [1.798, 4.388, 22.693], [5.265, 1.697, 20.258], [0.848, 8.026, 15.89], [8.8, 9.643, 22.691], [1.8, 1.662, 22.503], [8.801, 6.914, 22.497], [8.798, 2.922, 24.078], [0.049, 9.326, 24.509], [8.963, 1.848, 20.435], [7.045, 4.073, 24.504], [5.294, 1.66, 22.497], [7.049, 1.633, 24.448], [8.637, 6.941, 20.336], [1.765, 6.796, 20.341], [5.298, 6.911, 22.5], [5.484, 0.276, 18.828], [5.296, 2.923, 24.078], [8.797, 4.392, 22.69], [8.803, 1.663, 22.495], [0.047, 5.508, 22.983], [1.8, 6.91, 22.5], [7.048, 0.257, 22.982], [8.934, 0.67, 18.789], [3.548, 4.076, 24.511], [3.877, 5.479, 16.869], [7.047, 5.508, 22.983], [3.548, 0.258, 22.989], [10.47, 6.088, 20.834], [8.132, 3.837, 17.206], [0.766, 9.743, 17.025], [5.305, 3.024, 18.635], [3.574, 0.612, 20.818], [1.801, 9.637, 22.691], [8.799, 8.175, 24.08], [7.333, 2.997, 20.268], [3.548, 6.884, 24.455], [0.048, 1.634, 24.455], [5.295, 4.39, 22.689], [1.556, 8.566, 19.564], [7.048, 9.324, 24.508], [4.265, 7.701, 18.619], [1.846, 5.514, 18.847], [9.171, 8.577, 19.267], [5.944, 2.823, 15.532], [3.927, 0.764, 15.992], [2.422, 3.332, 17.371], [9.781, 8.964, 12.728], [7.811, 7.48, 15.845], [5.454, 5.514, 18.848], [6.14, 0.377, 15.285], [5.511, 7.112, 12.951], [8.338, 1.415, 15.641], [10.37, 0.853, 15.276], [2.823, 6.725, 13.04], [3.376, 10.053, 17.846], [9.635, 9.077, 15.127], [10.126, 3.42, 15.004], [7.096, 0.52, 20.825], [3.651, 3.33, 15.368], [6.143, 4.503, 12.279], [4.961, 9.93, 12.7], [1.362, 8.114, 14.005], [1.12, 6.093, 11.008], [0.067, 4.567, 17.657]]}, "structure_after_r2SCAN": {"cell_angstrom": [10.5, 10.5, 30.0], "elements": "O O O O O O O O O Si O O Si Si O Si Si Si O O O O O O O Si O O O O O Si O O O O O O O O O O Si Si Si O Si O O O Si O O O Si Si O O Si Si Si O Si O Si Si O O Si O Si Si O Hf O O Hf Hf Hf O O Hf Hf O O O O Hf O O O O Hf Hf Hf Hf Hf O O O O Hf Hf O O O Hf O Hf O O O Hf Hf O O Hf O O Hf O Hf O O O Hf Hf O O O O O O Hf O O O O O O O O O O O O La Ac O Ac O O La La La O O O La O O O O La", "tags": "01101110110101000101001000100111001000011100110111111101000100000100111121112212122111121122111111222112222212221121222222121221111122122212111111111111111111111111", "positions_angstrom": [[2.528, 2.356, 8.027], [2.608, 8.247, 11.15], [8.535, 9.842, 10.903], [9.384, 2.866, 5.754], [1.394, 2.952, 13.289], [10.139, 4.501, 12.386], [5.24, 8.675, 15.778], [5.701, 1.542, 8.413], [5.122, 2.237, 12.866], [4.068, 8.17, 16.754], [9.777, 0.232, 6.024], [9.286, 6.928, 12.262], [1.121, 2.605, 8.801], [0.493, 4.301, 13.721], [4.651, 5.591, 5.485], [5.046, 5.304, 8.639], [5.757, 1.38, 6.8], [9.06, 8.877, 9.78], [10.267, 6.33, 7.84], [7.652, 2.846, 13.389], [6.161, 8.542, 8.142], [0.676, 4.146, 8.645], [7.173, 10.048, 17.031], [8.3, 8.687, 6.473], [2.06, 7.514, 8.625], [2.782, 2.344, 6.409], [0.094, 0.9, 12.615], [6.246, 7.569, 5.699], [6.214, 5.723, 7.607], [8.004, 7.624, 9.559], [0.064, 8.356, 10.248], [10.012, 5.802, 11.425], [2.756, 3.814, 5.721], [6.211, 10.37, 6.325], [6.771, 2.455, 10.843], [10.495, 1.789, 7.96], [9.468, 9.701, 8.479], [2.093, 6.323, 6.316], [4.251, 1.66, 6.187], [2.71, 1.06, 12.356], [1.211, 2.237, 10.439], [6.029, 8.795, 10.792], [6.706, 8.83, 6.645], [8.045, 3.649, 6.341], [1.52, 7.616, 10.192], [4.411, 1.48, 10.505], [3.29, 5.213, 6.303], [4.353, 5.408, 13.829], [7.171, 9.262, 13.438], [5.293, 6.555, 9.685], [4.277, 1.049, 12.041], [5.245, 3.929, 9.472], [7.0, 5.803, 14.486], [1.573, 5.374, 14.178], [1.117, 7.121, 7.354], [6.516, 3.105, 12.311], [1.428, 1.684, 5.76], [7.371, 4.934, 5.513], [9.78, 4.975, 8.606], [1.284, 1.792, 12.035], [6.162, 5.963, 6.002], [6.855, 2.518, 6.364], [9.676, 9.382, 6.908], [8.59, 4.231, 7.781], [10.389, 1.69, 6.328], [6.372, 7.809, 9.556], [3.717, 4.89, 7.834], [0.492, 8.458, 6.663], [6.001, 8.896, 12.396], [9.26, 5.255, 10.093], [5.551, 2.374, 9.758], [5.831, 5.819, 13.353], [3.416, 10.454, 24.251], [6.913, 5.335, 18.652], [1.516, 1.922, 18.536], [3.438, 7.092, 20.603], [1.667, 4.053, 23.821], [1.668, 9.302, 23.818], [3.529, 5.364, 18.231], [6.919, 8.013, 24.187], [10.223, 7.21, 16.4], [3.416, 6.638, 22.72], [5.167, 9.301, 23.819], [-0.031, 1.549, 20.638], [2.672, 8.968, 16.433], [6.723, 9.249, 19.984], [-0.074, 4.034, 19.639], [-0.079, 1.388, 22.72], [8.181, 6.995, 18.366], [3.251, 4.226, 19.966], [-0.085, 5.203, 24.244], [5.166, 10.768, 22.431], [1.725, 3.008, 20.163], [5.214, 7.922, 20.003], [7.216, 10.82, 18.798], [0.068, 10.965, 18.786], [7.619, 3.84, 15.284], [6.872, 6.732, 20.598], [-0.082, 8.014, 24.187], [3.418, 2.763, 24.193], [1.668, 5.517, 22.429], [5.189, 2.738, 19.975], [0.715, 8.786, 15.843], [8.669, 10.772, 22.427], [1.669, 2.791, 22.239], [8.67, 8.043, 22.233], [8.667, 4.051, 23.814], [-0.082, 10.455, 24.245], [8.839, 2.896, 20.166], [6.914, 5.202, 24.24], [5.164, 2.789, 22.233], [6.918, 2.762, 24.184], [8.494, 7.973, 20.06], [1.615, 7.767, 20.038], [5.167, 8.04, 22.235], [5.416, 1.297, 18.562], [5.165, 4.052, 23.814], [8.666, 5.52, 22.426], [8.673, 2.792, 22.231], [-0.083, 6.637, 22.719], [1.67, 8.039, 22.235], [6.917, 1.386, 22.718], [8.812, 1.678, 18.574], [3.417, 5.204, 24.246], [3.767, 6.595, 16.584], [6.916, 6.637, 22.718], [3.417, 1.386, 22.724], [10.311, 7.089, 20.553], [8.058, 4.698, 17.098], [0.566, 10.645, 16.847], [5.248, 4.052, 18.386], [3.449, 1.694, 20.536], [1.67, 10.766, 22.427], [8.668, 9.304, 23.815], [7.213, 4.058, 20.093], [3.417, 8.012, 24.19], [-0.082, 2.762, 24.19], [5.165, 5.518, 22.424], [1.462, 9.579, 19.335], [6.918, 10.453, 24.244], [4.293, 8.778, 18.337], [1.763, 6.434, 18.585], [9.097, 9.654, 19.208], [5.786, 3.319, 15.453], [3.756, 1.373, 15.763], [2.404, 4.236, 17.063], [9.656, 9.143, 12.699], [7.706, 7.933, 15.922], [5.328, 6.536, 18.588], [6.032, 0.735, 15.145], [5.487, 7.369, 12.824], [8.149, 1.964, 15.795], [10.086, 1.402, 15.01], [2.817, 7.15, 13.136], [3.233, 11.01, 17.769], [9.462, 9.561, 15.069], [10.034, 3.918, 15.003], [6.972, 1.598, 20.592], [3.52, 3.602, 15.059], [6.21, 4.707, 12.203], [4.878, 10.131, 12.628], [1.237, 8.527, 14.0], [1.089, 6.189, 10.971], [0.134, 5.177, 17.318]]}, "run_times": ["melt and quench of 2 cells with the learned potential PET-MAD, 64 runs (164 atoms): 1,995 to 6,386 s each on 4 vCPUs (AMD EPYC, Intel Xeon).", "r²SCAN relaxation, 128 runs (164 atoms): 280 to 3,078 s each on 16 vCPUs (AMD EPYC, Intel Xeon).", "HSE06 single point, 4 runs (164 atoms): 790 to 1,304 s each on 16 vCPUs (AMD EPYC, Intel Xeon)."]}